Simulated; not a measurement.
{"formula": "Cu2HfTe2Se", "space_group": "C2/m", "property": "point defect", "of": {"defect": "Hf vacancy"}, "method": {"name": "HSE06 supercell at one k-point, with the atoms held where r²SCAN left them after a search in PBEsol, and corrected for its size", "program": "VASP 6.6.1, with our DFT code for the band gap and the permittivities, and pydefect 0.10.1 for the correction"}, "notes": ["Charges from +2 to −4 were calculated, in a supercell of 48 atoms whose images lie 10.8 Å apart. There, at one mean-value k-point, away from Γ, VASP relaxed 50 defect structures with PBEsol, and then, with r²SCAN, the best at each charge that the defect held. A relaxation stops, often at its first step in the second functional, once it is predicted to gain under 4 meV more in the first or 8 meV in the second, and that gain is counted. One that runs out of steps may have up to 50 meV left. The size correction (after Kumagai and Oba) uses a static permittivity of 11 to 20 by axis.", "At a charge of −2 or above, the vacancy's holes can bond the anions around it in many ways. So further starting structures brought those anions together, or moved one towards the empty site. The most promising new structures, if any, were also relaxed in r²SCAN, and count where it finds them clearly lower. A still lower one isn't ruled out.", "The remaining notes are on the crystal's structure and ground state.", "r²SCAN puts Cu's and Ag's filled d levels too high, so such a compound's gap is typically 0.6 to 1.1 eV too narrow, and can close."], "caution": "Some of these results are doubtful; see the notes after them.", "structure": {"cell": {"a": 19.885, "b": 4.021, "c": 7.238, "beta": 98.39}, "sites": [["Cu", "4i", 0.0451, 0, 0.1569], ["Cu", "4i", 0.287, 0, 0.5761], ["Hf", "4i", 0.3579, 0, 0.9488], ["Te", "4i", 0.2498, 0, 0.2166], ["Te", "4i", 0.419, 0, 0.6294], ["Se", "4i", 0.083, 0, 0.854]], "relaxed_in": "r²SCAN", "starting_structure": "a calculated one from the Open Quantum Materials Database"}, "values": {"host_band_gap_eV": 0.89, "further_charges_may_be_stable": true}, "ground_state": {"method": "r²SCAN", "program": "our DFT code", "energy_above_hull_meV_per_atom": 14, "magnetic_order": "none"}, "notes_on_the_results": {"notes": ["VASP then ran HSE06 on five of the defect's structures and on the perfect cell, with the atoms held. Those are the states that were stable in r²SCAN or might become so, and the hybrid hasn't tested any other charge. The valence-band top is the perfect cell's highest level, moved by r²SCAN's step from its k-point to the true top, and the gap of 0.9 eV is HSE06's by our DFT code. These values leave out spin–orbit coupling, which narrows the ground state's gap by 0.09 eV.", "A carrier is widely spread in the hybrid. In so small a cell its exchange with itself and the size correction then make its level too deep, so that isn't settled. In our tests such acceptors came out 0.15 to 0.35 eV deeper than measured.", "As the Fermi level rises through the gap, the defect's charge goes from 0 to −1, then −2, then −3. (0/−1) isn't settled, and came out 0.16 eV above the valence-band top and 0.73 eV below the conduction-band bottom. (−1/−2) isn't settled, and came out 0.20 eV above the valence-band top and 0.69 eV below the conduction-band bottom. (−2/−3) isn't settled, and came out 0.41 eV above the valence-band top and 0.48 eV below the conduction-band bottom. No positive state was found to be stable in the gap.", "Counting from the valence-band top, the study from r²SCAN's energies, in the same gap, has (0/−2) at 0.13 eV; (−2/−3) at 0.29 eV.", "At a charge of −3, with one unpaired electron and 49% of the atoms' spin on one Te, its 2 nearest Se (at first 2.64 Å away) move about 0.05 Å outwards, its 4 nearest Te (at first 2.76 to 3.10 Å away) move about 0.05 Å inwards, and its 3 nearest Cu (at first 2.86 to 2.96 Å away) move by up to 0.1 Å outwards and 0.1 Å inwards. At a charge of −2, with two unpaired electrons and 30% of the atoms' spin on one Te, its 2 nearest Se (at first 2.64 Å away) move about 0.05 Å outwards, its 4 nearest Te (at first 2.76 to 3.10 Å away) move about 0.05 Å inwards, and its 3 nearest Cu (at first 2.86 to 2.96 Å away) move by up to 0.1 Å outwards and 0.1 Å inwards. At a charge of −1, with one unpaired electron and 42% of the atoms' spin on one Te, its 2 nearest Se (at first 2.64 Å away) move about 0.05 Å outwards, its 4 nearest Te (at first 2.76 to 3.10 Å away) move by up to 0.2 Å inwards, and its 3 nearest Cu (at first 2.86 to 2.96 Å away) move by up to 0.1 Å outwards and 0.1 Å inwards. At a charge of 0, one Te atom nearby moves 2.2 Å, into the empty site, and then has 3 Cu at 2.76 to 2.81 Å, 2 Se at 2.90 Å and 2 Te at 3.24 Å.", "At a charge of −1 and −2 a carrier has a wide orbital, which in so small a cell gains up to 0.11 eV too much by exchange with itself, so it may be bound that much less.", "Each charge's spin was chosen at a k-point that splits degenerate levels, and in PBEsol unless another came close there, so a higher one may be the true one. At a charge of 0 it has in effect become Te on Hf's site beside a vacancy of Te. No barrier to that change was calculated, so a plain vacancy may persist, with other levels. Only the nearest neighbours are listed, so longer bonds may be left out.", "The closed shell at a charge of −4 didn't come out stable, but may be, since in r²SCAN the size correction and the valence-band top's move to HSE06's come to over two thirds of its level's height.", "The study in r²SCAN has these doubts, which the hybrid hasn't tested. With the Fermi level at the conduction-band bottom, Cu on Hf's site and a distant vacancy of Cu together cost 0.8 eV less, so there this vacancy may turn into such a pair."], "on_the_method": {"known_error": "This sort of defect wasn't checked systematically, but donors' levels deeper than 0.1 eV were 0.3 eV from measured ones on average, and anion vacancies' 0.5 eV."}}, "run_times": {"this_property": ["Our DFT code, r²SCAN single point (12 atoms, 36 k-points): 14 s on 4 vCPUs (AMD EPYC).", "Our DFT code, HSE06 single point with band energies (12 atoms, 64 k-points, bands at 4 k-points): 6.8 min on 16 vCPUs (AMD EPYC).", "Our DFT code, HSE06 single point (12 atoms, 64 k-points): 3.2 min on 16 vCPUs (AMD EPYC).", "Our DFT code, r²SCAN single point with band energies (12 atoms, 80 k-points, bands at 4 k-points): 19 s on 4 vCPUs (AMD EPYC).", "Our DFT code, r²SCAN DFPT Γ-point phonons, permittivity and Born charges with their ground state (12 atoms, 135 k-points, 375-point k-mesh for the density and further k-points of its own for the field's response): 5.8 min on 16 vCPUs (AMD EPYC).", "pydefect, finite-size charge corrections, 50 runs: 2 to 7 s each on 4 vCPUs, summing to 2.3 min.", "Its runs, timed or not, include those on the perfect crystal, and the semilocal search for the defect's structures."]}}